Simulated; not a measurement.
{"material": "amorphous As₃₂Sb₃₁Te₃₇", "family": "infrared chalcogenide glasses", "design": {"base": "As", "second": "Te", "second_percent": 37, "third": "Sb", "third_percent": 31, "fourth": null, "fourth_percent": 0}, "nominal_atomic_percent": {"As": 32.0, "Sb": 31.0, "Te": 37.0}, "method": "One cell of this glass, which learned potentials quenched from the melt and DFT then relaxed. One cell's values scatter about the glass's. The melts were cooled under a load, which was chosen to bring six trial glasses near their measured densities. So fast a quench leaves more disorder than a real glass has, and the composition may really crystallise or unmix. VASP then calculated the cells in r²SCAN+rVV10 at one k-point, without spin. A cell counts as relaxed if no force is over 0.15 eV/Å. A learned potential proposes how the ions follow a strain or a field, and directions in which it slides are pinned. That can leave one cell's modulus a fifth too high. The moduli are Voigt's averages, an upper bound. Neighbours are counted within 0.4 Å of the sum of their covalent radii but not across four-membered rings, and their means are over the atoms. The mean bond length averages each kind of bond's median. The formation energy is from the elements' crystals and molecules, whose runs had their own cutoff and k-meshes, with no correction. The electrons' responses are plain r²SCAN's. The spectrum is of independent electrons on a finer mesh, with the empty bands raised by HSE06's shift. Tauc's line is fitted where α is 100,000 to 400,000 per cm. The index is at 1550 nm, from that spectrum alone. The index leaves out the defects' absorption, below the Tauc gap or under 0.25 eV in r²SCAN. A nearly gapless cell's index can be a fifth from the others'.", "check_against_measurements": {"summary": "Against measurements on chalcogenide films and glasses, this method's mean error, and its root-mean-square error in a change, were: density 3% low and 4% (32 cases, and 1 with no value); Young's modulus 14% low and 20% (32 cases); index 7% high and 11% (18 cases); dielectric constant κ 4% high and 24% (8 cases, and 2 with no value); Tauc gap 22% low and 29% (27 cases). Over amorphous materials of all sorts, they were 1% high and 2% for 50 bond lengths, and 1% high and 13% for 53 coordination numbers. Between like materials the Tauc gap did no better than predicting no change. There were too few cases to judge dielectric constant κ. No formation energy or thermal conductivity was compared.", "properties": {"density": {"bar": "met", "least_change_taken_as_resolved": "10%"}, "Young's modulus": {"bar": "missed, with an error in a change of 20%, against a bar of 13% and 44% for predicting no change", "least_change_taken_as_resolved": "22%"}, "refractive index": {"bar": "missed, with an error in a change of 11%, against a bar of 3.5% and 22% for predicting no change", "least_change_taken_as_resolved": "13%"}, "mean bond length": {"bar": "missed, with an error in a change of 2.7% among films, against a bar of 2% and 22% for predicting no change", "least_change_taken_as_resolved": "4%"}, "mean coordination number": {"bar": "missed, with an error in a change of 13% (15% among films), against a bar of 10% and 69% for predicting no change", "least_change_taken_as_resolved": "17%"}}, "failed": {"Tauc gap, between like materials": "an error in a change of 29%, against a bar of 9% and 24% for predicting no change"}}, "atoms_in_the_cell": {"As": 31, "Sb": 31, "Te": 36}, "density_g_per_cm3": 5.677, "youngs_modulus_gpa": 23.727, "mean_coordination": 2.694, "mean_bond_length_angstrom": 2.734, "formation_energy_ev_per_atom": 0.071, "static_dielectric_constant": 32.786, "refractive_index": 5.041, "tauc_gap_ev": 0.595, "bulk_modulus_gpa": 18.632, "shear_modulus_gpa": 9.213, "electronic_dielectric_constant": 19.141, "hse06_gap_between_levels_at_gamma_ev": 0.764, "failures": [], "structure_from_the_learned_potential": {"cubic_cell_side_angstrom": 14.399, "positions_angstrom": {"As": [[3.14, 12.807, 10.456], [11.671, 11.098, 7.094], [4.797, 13.778, 6.624], [2.279, 6.116, 1.31], [7.335, 3.28, 13.575], [3.647, 10.474, 12.715], [13.856, 7.285, 3.116], [13.479, 12.691, 7.607], [12.3, 12.626, 4.536], [4.481, 10.895, 0.578], [9.363, 3.003, 8.357], [2.119, 0.267, 9.183], [6.497, 12.316, 0.133], [6.16, 12.354, 8.056], [11.637, 6.322, 3.74], [10.48, 11.542, 3.208], [7.303, 1.663, 8.195], [4.584, 1.774, 4.281], [5.6, 13.019, 10.331], [13.636, 12.525, 10.028], [14.19, 14.15, 1.525], [11.835, 0.165, 3.032], [10.946, 8.449, 4.858], [4.027, 1.246, 8.022], [14.222, 5.726, 1.231], [9.503, 13.762, 3.053], [11.749, 2.0, 4.676], [0.652, 13.081, 12.492], [12.761, 9.108, 7.967], [4.734, 3.236, 2.209], [2.727, 1.626, 11.184]], "Sb": [[8.45, 8.379, 3.923], [9.46, 4.441, 0.331], [1.627, 8.886, 13.482], [2.86, 4.036, 9.957], [0.78, 6.212, 6.891], [4.566, 9.706, 7.466], [2.77, 2.745, 6.113], [10.62, 7.375, 1.448], [0.321, 2.484, 11.991], [8.504, 9.443, 14.252], [12.063, 0.602, 7.934], [8.428, 13.645, 8.834], [4.238, 8.138, 11.551], [12.983, 0.214, 13.523], [9.092, 14.089, 0.423], [6.885, 0.433, 5.253], [8.758, 10.986, 5.172], [12.642, 6.928, 13.767], [0.964, 1.948, 2.574], [12.276, 4.554, 9.337], [6.42, 6.081, 8.843], [13.48, 9.883, 10.606], [6.725, 1.643, 1.224], [9.613, 10.406, 8.673], [5.985, 1.41, 10.525], [10.474, 7.736, 7.4], [2.222, 12.603, 5.279], [1.388, 5.161, 12.185], [4.943, 6.316, 5.02], [9.023, 4.599, 6.218], [5.358, 6.612, 13.717]], "Te": [[10.797, 1.906, 0.757], [12.072, 4.976, 6.54], [2.047, 13.615, 0.232], [5.367, 4.645, 11.127], [12.699, 9.282, 1.821], [9.371, 2.94, 3.956], [7.402, 11.203, 12.32], [0.596, 1.057, 5.344], [8.501, 1.569, 11.974], [8.928, 5.123, 9.872], [6.609, 12.317, 3.843], [14.277, 6.544, 9.622], [2.292, 5.197, 3.819], [14.198, 2.503, 8.984], [8.114, 6.892, 12.984], [2.271, 10.884, 8.86], [11.528, 4.526, 12.75], [3.494, 6.934, 7.699], [13.961, 10.905, 13.49], [10.768, 9.322, 11.062], [0.19, 8.872, 6.133], [0.106, 11.591, 3.538], [5.983, 8.847, 1.239], [5.219, 0.088, 13.796], [11.142, 12.379, 13.875], [2.338, 3.281, 14.16], [6.601, 8.721, 10.096], [9.696, 13.901, 6.359], [3.519, 14.015, 3.086], [3.583, 10.04, 4.81], [7.105, 7.953, 6.4], [11.415, 13.904, 10.502], [6.529, 5.091, 2.64], [13.037, 3.577, 2.943], [2.238, 8.791, 1.834], [5.914, 3.967, 6.353]]}}, "structure_relaxed_by_dft": {"cubic_cell_side_angstrom": 14.624, "positions_angstrom": {"As": [[3.2, 13.136, 10.645], [11.85, 11.203, 7.11], [4.871, 13.994, 6.782], [2.186, 6.134, 1.297], [7.574, 3.384, 13.789], [3.627, 10.732, 12.981], [13.963, 7.2, 3.319], [13.655, 12.817, 7.62], [12.433, 12.811, 4.645], [4.539, 11.191, 0.618], [9.472, 3.118, 8.635], [2.234, 0.356, 9.315], [6.589, 12.557, 0.093], [6.326, 12.665, 8.275], [11.597, 6.444, 3.715], [10.633, 11.698, 3.265], [7.32, 1.85, 8.38], [4.641, 1.719, 4.227], [5.675, 13.333, 10.541], [13.923, 12.662, 10.058], [14.414, 14.202, 1.58], [12.081, 0.101, 3.098], [10.981, 8.577, 4.934], [4.174, 1.3, 8.154], [14.336, 5.674, 1.391], [9.72, 13.974, 3.04], [11.946, 1.913, 4.808], [0.604, 12.989, 12.762], [13.005, 9.21, 7.92], [4.875, 3.236, 2.139], [2.753, 1.695, 11.36]], "Sb": [[8.459, 8.55, 4.036], [9.755, 4.402, 0.357], [1.794, 8.96, 13.802], [2.878, 4.145, 10.212], [1.005, 6.454, 6.946], [4.577, 10.008, 7.477], [2.985, 2.762, 6.165], [10.852, 7.723, 1.417], [0.237, 2.405, 12.018], [8.529, 9.648, 14.399], [12.11, 0.381, 8.107], [8.49, 14.133, 8.958], [4.304, 8.453, 11.691], [13.184, 14.577, 13.766], [9.36, 14.294, 0.402], [6.853, 0.517, 5.346], [8.754, 11.232, 5.143], [12.887, 6.988, 14.101], [0.899, 1.838, 2.588], [12.572, 4.699, 9.371], [6.524, 6.197, 8.983], [13.845, 9.952, 10.524], [6.956, 1.714, 1.223], [9.903, 10.493, 8.825], [6.109, 1.51, 10.795], [10.643, 7.897, 7.538], [2.132, 12.982, 5.486], [1.28, 5.053, 12.442], [5.007, 6.361, 4.89], [9.367, 4.635, 6.393], [5.417, 6.858, 13.876]], "Te": [[11.095, 1.916, 0.833], [12.317, 4.899, 6.56], [2.057, 13.637, 0.195], [5.383, 4.89, 11.355], [13.11, 9.345, 2.022], [9.564, 2.877, 4.193], [7.363, 11.395, 12.45], [0.624, 1.175, 5.451], [8.646, 1.64, 12.154], [8.994, 5.244, 10.117], [6.727, 12.681, 3.76], [0.004, 6.634, 9.635], [2.389, 5.178, 3.795], [14.384, 2.531, 9.135], [8.165, 7.089, 13.185], [2.364, 11.164, 9.082], [11.595, 4.788, 12.846], [3.626, 7.204, 7.743], [14.158, 10.696, 13.56], [11.151, 9.343, 11.119], [0.341, 9.136, 6.196], [0.099, 11.748, 3.851], [6.065, 9.12, 1.235], [5.341, 0.158, 14.124], [11.38, 12.428, 14.272], [2.35, 3.376, 14.466], [6.635, 8.912, 10.183], [9.827, 14.068, 6.522], [3.429, 14.222, 3.151], [3.538, 10.434, 4.885], [7.059, 8.142, 6.45], [11.515, 13.686, 10.577], [6.602, 5.117, 2.639], [13.203, 3.558, 3.109], [2.278, 8.842, 1.941], [5.915, 4.133, 6.419]]}}, "run_times": ["melt and quench on a learned NEP in LAMMPS, and an anneal on PET-MAD-S 1.6, 6 runs (98 to 101 atoms): 1,056 to 2,069 s each on 4 vCPUs (AMD EPYC).", "r²SCAN+rVV10 relaxation in VASP, 6 runs (98 to 101 atoms): 627 to 1,814 s each on 16 vCPUs (AMD EPYC, Intel Xeon).", "r²SCAN response to a field in VASP, with no result, 2 runs: 103 to 107 s each on 16 vCPUs (AMD EPYC).", "r²SCAN+rVV10 elastic constants in VASP, 6 runs (98 to 101 atoms): 729 to 1,518 s each on 16 vCPUs (AMD EPYC).", "HSE06 levels in VASP, 4 runs (98 to 99 atoms): 177 to 212 s each on 16 vCPUs (AMD EPYC, Intel Xeon).", "r²SCAN optical spectrum in VASP, 4 runs (98 to 99 atoms): 559 to 1,339 s each on 16 vCPUs (AMD EPYC).", "r²SCAN response to a field in VASP, 2 runs (98 to 99 atoms): 2,437 to 3,815 s each on 16 vCPUs (AMD EPYC).", "r²SCAN+rVV10 force constants in VASP, 2 runs (98 to 99 atoms): 675 to 1,941 s each on 16 vCPUs (AMD EPYC)."]}